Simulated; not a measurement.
{"formula": "Sc2Cu3Zn", "space_group": "P6_3/mmc", "property": "electric field gradients and quadrupole couplings", "method": {"name": "r²SCAN", "program": "dft", "known_error": "In our tests on 74 crystals, 83 quadrupole couplings of various elements lay typically 10% from the measured ones, and within 25% four times in five, though small ones can be far off."}, "notes": ["The gradients are for atoms at rest. Vzz is the tensor's principal value of largest size. A coupling is the size of eQVzz/h, for the isotope's tabulated quadrupole moment Q (Stone, IAEA, INDC(NDS)-0833, 2021)."], "caution": "Some of these results are doubtful; see the notes after them.", "values": {"sites": {"Sc": {"Vzz_1e21_V_per_m2": 0.16, "asymmetry": 0.0, "isotope": "45Sc", "quadrupole_coupling_size_MHz": 0.855, "highest_NQR_line_MHz": 0.183}, "Cu": {"Vzz_1e21_V_per_m2": -1.95, "asymmetry": 0.15, "Vzz_axis": "at right angles to c", "isotope": "63Cu", "quadrupole_coupling_size_MHz": 10.4, "highest_NQR_line_MHz": 5.2}, "Zn": {"Vzz_1e21_V_per_m2": null}}}, "structure": {"cell": {"a": 5.087, "c": 8.104}, "sites": [["Sc", "4f", "1/3", "2/3", 0.0563], ["Cu", "6h", 0.8306, 0.6612, 0.25], ["Zn", "2a", 0, 0, 0]], "relaxed_in": "r²SCAN", "starting_structure": "a calculated one from the Alexandria database"}, "ground_state": {"method": "r²SCAN", "program": "dft", "energy_above_hull_meV_per_atom": 5, "magnetic_order": "none"}, "notes_on_the_results": {"notes": ["In 10²¹ V/m², Vzz comes out as −0.2 (asymmetry 0.00) at Zn. That isn't given as a value, since it changes much with the k-points.", "Among the atoms of Cu, Vzz lies along 3 different directions.", "By Löwdin's projections, Cu's d orbitals hold 9.73 electrons, and dxy + dx²−y² − (dxz + dyz)/2 − dz² is −0.02, with z along the axis of Vzz. These counts move charge from anions to cations, so they compare only between sites with like neighbours, and to about 0.03 electron. A positive imbalance makes Vzz more positive, but uneven p orbitals, which aren't counted, often outweigh it.", "At Sc, a coarser mesh of k-points may change the gradient by up to a quarter, or by 0.04 × 10²¹ V/m² where it is small."]}, "run_times": {"this_property": ["r²SCAN single point with electric field gradients (12 atoms, 1,352 k-points): 12 s on 16 vCPUs (AMD EPYC).", "r²SCAN single point with electric field gradients (12 atoms, 600 k-points): 22 s on 4 vCPUs (AMD EPYC).", "r²SCAN single point (12 atoms, 600 k-points): 30 s on 4 vCPUs (AMD EPYC).", "Together these used 6.7 vCPU-minutes."]}}